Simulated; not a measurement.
{"formula": "Cs2MnSiS4", "space_group": "Fddd", "property": "relaxed structure and formation energy", "method": {"name": "r²SCAN+rVV10", "program": "dft"}, "notes": ["A learned potential took the relaxation's first steps, and DFT finished it. No distortion of lower symmetry was looked for, except any that an order of spins or orbitals brings, so the crystal may be unstable against one.", "The hull is built from a list of measured and predicted phases of these elements, in the same method. Most of those were relaxed by a learned potential and then loosely by DFT, which in a few left the potential's cell as it was.", "In our tests the cohesive energies of 22 transition metals missed by 0.4 eV per atom on average, and a compound carries its elements' errors in proportion.", "Our list of phases has no other structure of this formula, so none was compared.", "Its gap is called direct or indirect in the zone of the magnetic cell, which is twice as large as the crystal's primitive cell and folds its bands.", "Without a U, the gap in r²SCAN+rVV10 of a compound with moments on an open d shell can be several times too narrow.", "r²SCAN+rVV10 can choose the wrong magnetic order, or give one to a crystal that really has none."], "values": {"formation_energy_eV_per_atom": -1.282, "energy_above_hull_meV_per_atom": 13, "cohesive_energy_eV_per_atom": 4.05, "band_gap_eV": 2.57, "gap_is_direct": false, "least_direct_gap_eV": 2.6, "density_g_per_cm3": 3.3, "volume_Å3_per_atom": 30.04, "magnetic_order": "antiferromagnetic", "kind_of_order_is_decided_in_this_method": true, "net_moment_μB_per_formula_unit": 0.0, "dimensions_of_bonding": 3, "is_polar": false, "nearest_neighbours_Å": {"Si–S": 2.14, "Mn–S": 2.39, "Cs–S": 3.52}, "neighbours": {"Cs": "8 S (2 at 3.52, 4 at 3.71 and 2 at 3.83 Å)", "Mn": "4 S at 2.39 Å [MnS₄ tetrahedron, angles 92 to 119°]", "Si": "4 S at 2.14 Å [SiS₄ tetrahedron]", "S": "1 Si at 2.14 Å, 1 Mn at 2.39 Å (Si–S–Mn 80°) and 4 Cs (1 at 3.52, 2 at 3.71 and 1 at 3.83 Å)"}, "shortest_distances_of_other_pairs_Å": {"Mn–Si": 2.92}, "lowest_mixture_of_other_formulas": [{"formula": "Cs2Mn3S4", "space_group": "Ibam", "share_of_atoms": 0.375, "formation_energy_eV_per_atom": -1.342, "structure_is_from": "the Materials Project"}, {"formula": "Cs2Si2S5", "space_group": "C2/c", "share_of_atoms": 0.375, "formation_energy_eV_per_atom": -1.208, "structure_is_by_analogy": true}, {"formula": "Cs2SiS3", "space_group": "C2/m", "share_of_atoms": 0.25, "formation_energy_eV_per_atom": -1.355, "structure_is_from": "the Materials Project"}], "energy_above_that_mixture_meV_per_atom": 13}, "structure": {"origin_choice": 2, "cell": {"a": 5.849, "b": 13.452, "c": 24.434}, "sites": [["Cs", "16g", 0.125, 0.125, 0.3009], ["Mn", "8a", 0.125, 0.125, 0.125], ["Si", "8b", 0.125, 0.125, 0.625], ["S", "32h", 0.0922, 0.2841, 0.8254]], "relaxed_in": "r²SCAN+rVV10", "before_relaxation": {"source": "a calculated one from the Alexandria database", "space_group": "Fddd", "origin_choice": 2, "cell": {"a": 5.873, "b": 14.043, "c": 25.089}, "sites": [["Cs", "16g", 0.125, 0.125, 0.3017], ["Mn", "8a", 0.125, 0.125, 0.125], ["Si", "8b", 0.125, 0.125, 0.625], ["S", "32h", 0.0929, 0.2868, 0.8268]]}}, "notes_on_the_results": {"notes": ["Through its 4 S, Mn shares edges with 2 Si. Through its 4 S, Si shares edges with 2 Mn. That count leaves out Cs.", "The formation energy is relative to bcc Cs, antiferromagnetic δ-Mn (lower in r²SCAN+rVV10 than its usual form), diamond Si and orthorhombic S₈.", "The relaxed crystal is itself among the listed phases, one from Alexandria."], "on_the_method": {"known_error": "On compounds with a large volume per atom in our tests, it missed measured formation enthalpies by 0.06 eV per atom and volumes by 1.7% on average. Its competing phases and elements may have used any of our builds. Put on one zero, their energies agreed within 0.13 meV per atom in nine of ten, but about one magnetic run in fifty ended in another state."}}, "run_times": {"relaxation_and_ground_state": ["The learned potential PET-OMat, first guess at the structure, which DFT may not use (16 atoms): 12 s on 4 vCPUs (AMD EPYC).", "r²SCAN+rVV10 single point, 4 runs (16 atoms, spin-polarised): from 23 s to 29 s (both of those: 20 k-points, light settings) on 4 vCPUs (Intel Xeon), summing to 1.7 min.", "r²SCAN+rVV10 single point, 7 runs (spin-polarised): from 7 s (32 atoms, 12 k-points, light settings) to 22 s (32 atoms, 60 k-points) on 16 vCPUs, summing to 82 s.", "r²SCAN+rVV10 relaxation (16 atoms, 20 k-points, spin-polarised, 6 steps): 20 s on 16 vCPUs (Intel Xeon).", "r²SCAN+rVV10 single point with band energies, 3 runs (32 atoms, 60 k-points, spin-polarised): from 66 s (bands at 38 k-points) to 3.0 min (bands at 83 k-points) on 16 vCPUs, summing to 6.2 min.", "Together these used 2.2 vCPU-hours."]}}